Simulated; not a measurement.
{"title": "Selective deposition: the packing of a layer of HCOOH [formic acid] on amorphous Al₂O₃ with 7.2 OH per nm²", "series": [{"series": "Selective deposition: a layer of HCOOH [formic acid] on each surface", "what_changes": "the surface"}, {"series": "Selective deposition: a layer of each inhibitor on amorphous Al₂O₃ with 7.2 OH per nm²", "what_changes": "the inhibitor"}], "layer": "a layer of CHO₂ from HCOOH, held by O–Al bonds, in place of some of the face's OH", "equation": "HCOOH + OH* → CHO₂* + H₂O", "notation": "A star marks what is bound to the surface.", "method": {"slab": "The slab was cut from a glass that the learned potential PET-MAD-S 1.6 quenched from the melt, and that r²SCAN+rVV10 relaxed to zero stress. Its lower part is held, and carries three split water molecules. That potential placed the water, and annealed the slab, and r²SCAN+rVV10 then chose among several forms. For this record DFT relaxed all but the 52 held atoms of the slab's 111 (Al₃₆H₁₄O₆₁), in a periodic cell of 10.36 by 10.70 Å at 90° (1.11 nm²) that is 27.5 Å high.", "dft": "Plane-wave PAW DFT, with a cutoff of 540 eV (around which the plane waves fade out), the Γ point alone, Gaussian smearing of 0.01 eV and a dipole correction. Each gas is one molecule in a box, at the same cutoff. Structures were converged on r²SCAN+rVV10's own forces, nearly always to 0.04 eV/Å, and to 0.1 unless a doubt says otherwise, by our optimiser, in which a learned potential only chooses the next point. Each energy is then a single point with a search for lower electronic states, magnetic ones included. The values in HSE06-D3(BJ), optB88-vdW, rev-vdW-DF2 and ωB97M-V are such single points on r²SCAN+rVV10's structures, and not those methods' own minima or saddles.", "form": "Its form is the product of a first reaction on the clean face: condensation of its O–H with the face's O–H group. Our rule on r²SCAN+rVV10's rates picked it as the likeliest to last, of the forms that were calculated.", "search": "Molecules were added one at a time, from 477 starts in all, which the potential PET-MAD (PET-MAD-S 1.6, learned from r²SCAN without spin), with D3(BJ) added, relaxed and ranked. In that search each took the lowest site that was left, and the earlier ones kept theirs, though DFT may have preferred other sites at each coverage. The best were also annealed from 450 K with a second learned potential. At each listed coverage DFT took a few steps from the best few of each search, and relaxed the lowest. A lower packing may exist.", "lower_forms": "In r²SCAN+rVV10, the search for a precursor's reactions on this layer found the layer with a hole 0.06 eV lower. In r²SCAN+rVV10, a start from the packing of an inhibitor with other tails found the cell with 1 molecule 0.07 eV lower, the cell with 3 molecules 0.62 eV lower, the cell with 4 molecules 0.40 eV lower, the cell with 5 molecules 0.36 eV lower and the cell with 6 molecules 0.42 eV lower. In r²SCAN+rVV10, a start with one of the face's OH groups on another Al atom found the cell with 2 molecules 0.14 eV lower. DFT relaxed each such form, in which molecules or protons have moved, and perhaps some of the face's own atoms and bonds. The energies below are the lowest forms', but the structures, their other properties and the run times are the first search's. The energy of taking one molecule from the full layer, or of filling its hole, doesn't use that other inhibitor's packing. ωB97M-V wasn't run on all those forms, so some energies lack it."}, "known_errors": ["This method's transition states missed our check against measurements: r²SCAN+rVV10 put 18 of 19, mostly of small molecules on silicon and metals, lower against the gas than experiments do, and was off by 0.38 eV on average (76% of their mean size, or 3.7 decades in a rate at 250 °C), and rev-vdW-DF2 by 0.30 eV (59%). A second check judged r²SCAN+rVV10's mean errors by pass marks that we fixed beforehand. Its measurements are mostly of small molecules, and its desorptions mostly of weakly bound ones, near 200 K. The 55 free-energy barriers to desorption from metals were 22% off, mostly too high, which passes, but is no better than guessing one value for all (rev-vdW-DF2 was 30% off, mostly too low, and misses). Without Au and Ag r²SCAN+rVV10's error is 32%, which would miss. The 31 on bare oxides and graphite were 18% off, which passes (rev-vdW-DF2 was 29% off, and misses). The 20 prefactors of desorption were 1.5 decades off, mostly too high, which only just passes, but is no better than guessing one value for all. The 16 free-energy barriers to a first reaction on metals were 26% off, mostly too low, which misses (rev-vdW-DF2 was 26% off, mostly too low, and misses). The 14 free-energy barriers to a layer's decomposition on metals were 51% off, mostly too high, which misses, and is no better than guessing one value for all (rev-vdW-DF2 was 50% off, and misses). The worst was four times too high, in a perfect layer that left its fragments no free site, and 3 more layers gave no value. The 10 chances that a precursor reacts at a collision were 4.2 decades off, too high in 8, which misses, and is no better than guessing one value for all (rev-vdW-DF2 was 4.0 decades off, too high in 8, and misses). About half of those references are our estimates from the dose that saturates a face, whereas the calculation is for its best site. The 12 chances that H₂ or CH₄ reacts at a collision with a metal were 1.6 decades off, too high in 12, which passes (rev-vdW-DF2 was 1.0 decades off, too high in 10, and passes). The 43 full layers' densities were 27% off, which misses. On metals the outcome was right for 42 of 43 molecules that react on heating, and 18 of 27 that leave whole, which misses. Another 5 of its slowest cases hadn't ended. No rate was checked for a precursor of Mo, Ru or Hf, on a native oxide, or for any precursor on a layer.", "Of 30 random early layers that were searched again, twice as hard and from another seed, 28 (nine on conductors) were compared in r²SCAN+rVV10, as the other two had since been given another form. The full layer's count changed in 10 (36%), by one molecule in seven and by two in three, so its density is rough. At the same coverage the mean energy of adding moved by 0.05 eV on average (4% of its mean size), either way. The first molecule's moved by over 0.1 eV in five, and by 0.69 eV (32%) at most.", "This is one patch of 1.1 nm² of one glass, whose sites differ from each other and from other patches'.", "Every molecule takes one form, that of the first on the clean face, and counts only if it lies about as close to the face as that. Later reactions, such as further bonds to the face or cross-links, are left out, as are the barriers to adding each molecule. The cell holds a whole number of molecules, so the density comes in steps of 0.90 per nm². A real layer has disorder and gaps that so small a cell can't show.", "Energies are electronic ones, extrapolated to no smearing, with no zero-point, thermal or entropy terms and no spin–orbit coupling. They hold for this slab and coverage, and the slab's size wasn't varied for this case.", "These are calculated steps on ideal slabs, and no forecast of whether or where a film grows, even where the methods agree. A rule that we built on such steps called 22 of 50 published cases of selective deposition rightly (44%), where always saying “no selectivity” gets 25.", "The Al₂O₃ slab isn't in its lowest form. The values here count from the slab as it was prepared, unless they say otherwise."], "doubts": ["Some of these results are doubtful; see the notes after them."], "coverages": {"about": "An energy of adding is the equation's, for each molecule that was added since the row before, and is negative where that is favourable. Heights are those of each molecule's top atom above the clean face's four highest heavy atoms. The hidden share and the widest opening (a circle's diameter) are of the molecules' van der Waals spheres, seen from straight above. The spacing is the mean distance to the nearest molecule's foot. Charges are Bader's, for each molecule's largest fragment. All but the energies are r²SCAN+rVV10's.", "in_order": [{"molecules": 0, "per_nm2": 0.0, "protons_on_the_face": {"O–H": 8}, "dipole_e_Å": -0.24, "levels_from_the_vacuum_eV": {"highest_filled": -6.72, "lowest_empty": -2.13}}, {"molecules": 1, "per_nm2": 0.9, "energy_of_adding_eV": {"r²SCAN+rVV10": -0.77, "rev-vdW-DF2": -0.61, "optB88-vdW": -0.68, "HSE06-D3(BJ)": -0.71, "ωB97M-V": -0.83}, "bonds_to_the_face": {"O–Al": {"for_each_molecule": 1.0, "mean_Å": 1.81}}, "hydrogen_bonds": {"the face's O–H to its O": {"for_each_molecule": 1.0, "mean_Å": 1.52}}, "heights_Å": [2.0], "spacing_Å": 10.4, "hidden_share": 0.13, "widest_opening_Å": 10.0, "charge_e": -0.86, "protons_on_the_face": {"O–H": 7}, "dipole_e_Å": -0.11, "levels_from_the_vacuum_eV": {"highest_filled": -6.56, "lowest_empty": -1.91}}, {"molecules": 2, "per_nm2": 1.8, "bonds_to_the_face": {"O–Al": {"for_each_molecule": 1.5, "mean_Å": 2.02}}, "hydrogen_bonds": {"the face's O–H to its O": {"for_each_molecule": 1.5, "mean_Å": 2.02}}, "heights_Å": [1.1, 1.9], "spacing_Å": 4.5, "hidden_share": 0.25, "widest_opening_Å": 7.0, "charge_e": -0.87, "protons_on_the_face": {"O–H": 6}, "dipole_e_Å": -0.12, "levels_from_the_vacuum_eV": {"highest_filled": -6.56, "lowest_empty": -1.94}}, {"molecules": 3, "per_nm2": 2.7, "bonds_to_the_face": {"O–Al": {"for_each_molecule": 1.7, "mean_Å": 1.94}}, "hydrogen_bonds": {"the face's O–H to its O": {"for_each_molecule": 0.7, "mean_Å": 2.05}}, "heights_Å": [0.9, 1.4, 1.8], "spacing_Å": 4.0, "hidden_share": 0.39, "widest_opening_Å": 5.6, "charge_e": -0.88, "protons_on_the_face": {"O–H": 5}, "dipole_e_Å": -0.08, "levels_from_the_vacuum_eV": {"highest_filled": -6.36, "lowest_empty": -1.86}}, {"molecules": 4, "per_nm2": 3.6, "bonds_to_the_face": {"O–Al": {"for_each_molecule": 1.5, "mean_Å": 1.9}}, "hydrogen_bonds": {"the face's O–H to its O": {"for_each_molecule": 0.8, "mean_Å": 1.81}}, "heights_Å": [0.9, 1.6, 1.7, 1.9], "spacing_Å": 3.8, "hidden_share": 0.49, "widest_opening_Å": 4.7, "charge_e": -0.86, "protons_on_the_face": {"O–H": 4}, "dipole_e_Å": -0.28, "levels_from_the_vacuum_eV": {"highest_filled": -6.86, "lowest_empty": -2.17}}, {"molecules": 5, "per_nm2": 4.5, "is": "the full layer", "bonds_to_the_face": {"O–Al": {"for_each_molecule": 1.8, "mean_Å": 1.92}, "C–Al": {"for_each_molecule": 0.2, "mean_Å": 2.37}}, "hydrogen_bonds": {"the face's O–H to its O": {"for_each_molecule": 0.4, "mean_Å": 1.83}}, "heights_Å": [0.9, 1.2, 1.5, 1.9, 2.0], "spacing_Å": 3.5, "hidden_share": 0.6, "widest_opening_Å": 4.2, "charge_e": -0.87, "protons_on_the_face": {"O–H": 3}, "dipole_e_Å": -0.24, "levels_from_the_vacuum_eV": {"highest_filled": -6.69, "lowest_empty": -2.08}}, {"molecules": 6, "per_nm2": 5.4, "is": "one more than the full layer", "bonds_to_the_face": {"O–Al": {"for_each_molecule": 2.0, "mean_Å": 1.95}, "C–Al": {"for_each_molecule": 0.2, "mean_Å": 2.35}}, "hydrogen_bonds": {"the face's O–H to its O": {"for_each_molecule": 0.2, "mean_Å": 1.61}}, "heights_Å": [0.2, 0.9, 1.2, 1.4, 2.0, 2.0], "spacing_Å": 3.0, "hidden_share": 0.69, "widest_opening_Å": 3.7, "charge_e": -0.88, "protons_on_the_face": {"O–H": 2}, "dipole_e_Å": -0.3, "levels_from_the_vacuum_eV": {"highest_filled": -6.82, "lowest_empty": -2.15}}]}, "full_layer": {"criterion": "By our own criterion the layer is full once further molecules would each gain over 0.7 eV less than the first, on average. That is, roughly and within bounds of our own, how much more weakly a molecule could bind and still be taken up and stay at 200 °C.", "molecules": 5, "per_nm2": 4.5, "count_by_each_method_among_the_listed_coverages": {"r²SCAN+rVV10": 4, "rev-vdW-DF2": 5, "optB88-vdW": 5, "HSE06-D3(BJ)": 4, "ωB97M-V": 3}}, "values": [{"quantity": "the energy of adding the first molecule", "eV": {"r²SCAN+rVV10": -0.77, "rev-vdW-DF2": -0.61, "optB88-vdW": -0.68, "HSE06-D3(BJ)": -0.71, "ωB97M-V": -0.83}, "agreement": "The slab's 5 methods with dispersion agree on the sign, and span 0.22 eV, or 29% of r²SCAN+rVV10's value."}, {"quantity": "the mean energy of adding a molecule, up to the full layer", "eV": {"r²SCAN+rVV10": -0.47, "rev-vdW-DF2": -0.42, "optB88-vdW": -0.48, "HSE06-D3(BJ)": -0.45, "ωB97M-V": -0.49}, "agreement": "The slab's 5 methods with dispersion agree on the sign, and span 0.07 eV, or 15% of r²SCAN+rVV10's value."}], "structure": {"about": "The full layer as r²SCAN+rVV10 relaxed it, in Å, without the hydrogens on carbon. The vacuum lies along +z.", "cell_in_the_plane": [[10.36, 0.0], [-0.07, 10.7]], "molecules": ["O 11.83 1.01 15.76; C 11.67 1.68 16.80; O 10.77 2.56 17.00", "O 3.14 8.50 16.76; C 2.41 8.20 17.77; O 1.22 7.85 17.74", "O 6.79 11.54 16.87; C 7.09 12.61 17.50; O 8.06 13.34 17.26", "O 8.50 9.36 16.90; C 9.17 9.76 17.96; O 9.47 10.92 18.19", "O 9.07 6.78 15.97; C 8.56 6.56 17.12; O 7.51 5.90 17.15"], "atoms_of_the_face_that_they_are_bonded_to": "Al 0.45 1.20 13.90; Al 2.85 8.36 14.90; Al 9.38 2.65 15.83; Al 7.91 10.60 15.77; Al 10.03 7.06 14.39; Al 7.58 5.57 15.20"}, "notes_on_the_results": {"doubts": ["Its first molecule's energy is -0.77 eV in r²SCAN+rVV10, where the separate calculation of its reactions on the clean face gave -0.17, at another site or in another pose or cell."]}, "run_times": ["search for a layer's packing with the learned potential PET-MAD and D3(BJ), 9 runs (115 to 147 atoms): 3 to 391 s each on 32 vCPUs (Intel Xeon).", "r²SCAN+rVV10 relaxation, with the learned potential PET-MAD choosing the steps, 3 runs (111 to 119 atoms): 19 to 74 s each on 16 vCPUs (AMD EPYC).", "r²SCAN+rVV10 single point, with a search for lower electronic states, 11 runs (111 to 127 atoms): 39 to 51 s each on 16 vCPUs (AMD EPYC).", "anneals by molecular dynamics, and relaxations with a learned potential, and not DFT, 8 runs (113 to 127 atoms): 101 to 180 s each on one shared H100.", "r²SCAN+rVV10 start of a relaxation, with the learned potential PET-MAD choosing the steps, 40 runs (113 to 127 atoms): 27 to 198 s each on 16 vCPUs (AMD EPYC, Intel Xeon).", "r²SCAN+rVV10 relaxation of a molecule in the DFT code, with the learned potential PET-MAD choosing the steps, 2 runs (3 to 5 atoms): 34 to 35 s each on 8 vCPUs (AMD EPYC, Intel Xeon).", "r²SCAN+rVV10 single point of a molecule in the DFT code, with a search for lower electronic states, 2 runs (3 to 5 atoms): 18 to 46 s each on 8 vCPUs (AMD EPYC, Intel Xeon).", "search for a layer's weakest molecule with the learned potential PET-MAD and D3(BJ) (131 atoms): 122 s on 16 vCPUs (AMD EPYC).", "rev-vdW-DF2 single point, with a search for lower electronic states, 7 runs (111 to 123 atoms): 27 to 100 s each on 16 vCPUs (AMD EPYC, Intel Xeon).", "optB88-vdW single point, with a search for lower electronic states, 7 runs (111 to 123 atoms): 27 to 166 s each on 16 vCPUs (AMD EPYC, Intel Xeon).", "HSE06-D3(BJ) single point, with a search for lower electronic states (111 atoms): 15 s on one H200.", "ωB97M-V single point, with a search for lower electronic states (111 atoms): 19 s on one H200.", "HSE06-D3(BJ) single point, with a search for lower electronic states, 6 runs (113 to 123 atoms): 112 to 670 s each on 16 vCPUs (AMD EPYC, Intel Xeon).", "ωB97M-V single point, with a search for lower electronic states, 6 runs (113 to 123 atoms): 334 to 1,735 s each on 16 vCPUs (AMD EPYC, Intel Xeon).", "rev-vdW-DF2 single point of a molecule in the DFT code, with a search for lower electronic states, 2 runs (3 to 5 atoms): 16 to 24 s each on 8 vCPUs (AMD EPYC).", "optB88-vdW single point of a molecule in the DFT code, with a search for lower electronic states, 2 runs (3 to 5 atoms): 17 to 26 s each on 8 vCPUs (AMD EPYC).", "HSE06-D3(BJ) single point of a molecule in the DFT code, with a search for lower electronic states, 2 runs (3 to 5 atoms): 17 to 30 s each on 8 vCPUs (AMD EPYC).", "ωB97M-V single point of a molecule in the DFT code, with a search for lower electronic states, 2 runs (3 to 5 atoms): 48 to 67 s each on 8 vCPUs (AMD EPYC)."]}